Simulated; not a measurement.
{"formula": "Na3PS4", "space_group": "P-42_1c", "property": "the optical frequencies, with the atoms that move in each", "method": {"name": "lattice dynamics at Γ, starting from the crystal as relaxed in optB88-vdW", "program": "VASP 6.6.1", "run_in": "optB88-vdW", "as_run": ["VASP calculated the vibrations at Γ from displacements in optB88-vdW, for the relaxed crystal."], "in_general": "The harmonic frequencies at the zone centre of the primitive cell are calculated in the ground state's own method and magnetic order, for a metal or an insulator. They leave out the longitudinal shift, anharmonicity and the rest of the zone, so they can't show that a crystal is stable. Against 15 or more crystals' measurements, r²SCAN's and HSE06's highest frequency was typically 2 or 3% off, more if soft. Our DFT code gives the force constants, or VASP the forces on displaced atoms, from which our own scripts take them. The scripts impose the crystal's symmetry and the acoustic sum rule, and find the modes."}, "notes": ["VASP calculated the vibrations at Γ from displacements in optB88-vdW, for the relaxed crystal."], "structure": {"cell": {"a": 6.924, "c": 7.069}, "sites": [["Na", "2a", 0, 0, 0], ["Na", "4d", 0, 0.5, 0.0761], ["P", "2b", 0, 0, 0.5], ["S", "8e", 0.1543, 0.1922, 0.3319]], "relaxed_in": "optB88-vdW", "starting_structure": "a measured one from the Crystallography Open Database"}, "values": {"lowest_optical_vibration_at_Γ_in_cm⁻¹": 30, "highest_vibration_at_Γ_without_the_longitudinal_shift_in_cm⁻¹": 528}, "notes_on_the_results": {"notes": ["Optical vibrations at Γ in cm⁻¹, each with the element that has the largest share of its kinetic energy: 30 (×2, 67% Na), 72 (85% Na), 80 (×2, 69% Na), 95 (83% Na), 99 (×2, 53% S), 99 (56% S), 115 (×2, 59% S), 121 (57% S), 133 (×2, 64% S), 146 (86% S), 156 (×2, 87% Na), 156 (90% Na), 162 (×2, 73% Na), 176 (81% Na), 177 (55% Na), 183 (79% Na), 197 (×2, 72% Na), 203 (×2, 75% Na), 206 (99% S), 206 (98% S), 220 (98% S), 221 (99% S), 259 (89% S), 261 (83% S), 271 (×2, 87% S), 272 (×2, 79% S), 382 (100% S), 383 (100% S), 494 (63% P), 494 (×2, 63% P), 526 (66% P), 528 (×2, 66% P). In a polar crystal these are the transverse frequencies.", "Each element's frequency in cm⁻¹, if one of its atoms moved in every primitive cell, all in step, with the other atoms held, as a root mean square over sites and directions: Na 148, P 423 and S 253. The root mean square of all the frequencies at Γ, with the three acoustic ones as zero, is 250 cm⁻¹."]}, "run_times": {"this_calculation": ["VASP, optB88-vdW forces in one displaced cell for Γ phonons, 13 runs (16 atoms, 48 k-points): 1.8 to 2.6 min each on 16 vCPUs (AMD EPYC), summing to 30 min."]}}